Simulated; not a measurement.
{"formula": "Rb3Li2CuF9", "space_group": "P-3m1", "property": "band gap", "method": {"name": "HSE06, without phonons or spin–orbit coupling", "program": "dft", "known_error": "In our tests HSE06 and r²SCAN disagreed on which magnets are half-metals, as on Co₂MnSi and Co₂FeSi, and we have no test of one spin's gap against measurement."}, "notes": ["HSE06 exaggerates a metal's splitting of the spins, and can make a half-metal of one that really has no such gap, or no moments.", "The calculation keeps the crystal's symmetry, so it could miss a gap that needs orbitals or charges to order, or atoms to pair.", "The remaining notes are on the crystal's structure and ground state.", "Without a U, r²SCAN can turn an insulating oxide or halide with moments into a metal.", "r²SCAN can give a metal moments that are too large, or that the real one lacks, and can choose the wrong order."], "caution": "The crystal's structure or ground state is in some doubt; see the notes after the results.", "values": {"band_gap_eV": 0.0, "gap_of_one_spin_eV": 3.57}, "structure": {"cell": {"a": 5.834, "c": 7.239}, "sites": [["Rb", "1a", 0, 0, 0], ["Rb", "2d", "1/3", "2/3", 0.3271], ["Li", "2d", "1/3", "2/3", 0.8934], ["Cu", "1b", 0, 0, 0.5], ["F", "3e", 0.5, 0, 0], ["F", "6i", 0.1496, 0.8504, 0.647]], "relaxed_in": "r²SCAN", "starting_structure": "a calculated one from the Alexandria database"}, "ground_state": {"method": "r²SCAN", "program": "dft", "energy_above_hull_meV_per_atom": 27, "band_gap_eV": 0.0, "magnetic_order": "ferromagnetic"}, "notes_on_the_results": {"notes": ["It is a half-metal in HSE06: the minority spin has a gap of 3.57 eV, with the Fermi level about 0.7 eV above the gap's lower edge.", "In r²SCAN it is a half-metal too.", "The remaining notes are on the crystal's structure and ground state.", "The Cu ions lie on a symmetry axis and, by a rough count from the net moment, may have their d level partly filled. Uniform strains that split it led to no clearly lower state, but no run started from a Jahn–Teller distortion that alternates from ion to ion. So r²SCAN could have missed a gap that needs such a distortion, or an order of the orbitals or charges.", "The ground state's Fermi level lies about 0.1 eV below a gap of about 1.2 eV, with 1 hole between them for every 15 atoms."]}, "run_times": {"this_property": ["HSE06 single point with band energies, 2 runs (15 atoms, 100 k-points, bands at 5 k-points, spin-polarised): 1.9 to 2.0 min each on 16 vCPUs.", "PBEsol+U single point, 5 runs (15 atoms, 18 k-points, spin-polarised): 6 to 24 s each on 4 vCPUs (Intel Xeon), summing to 63 s.", "PBEsol+U search for the lowest filling of the orbitals (15 atoms, 18 k-points, spin-polarised, light settings): 27 s on 4 vCPUs (Intel Xeon).", "PBEsol+U single point (15 atoms, 18 k-points, spin-polarised): 16 s on 4 vCPUs (Intel Xeon).", "Together these used 70 vCPU-minutes."]}}